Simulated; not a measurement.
{"material": "amorphous Si₀.₈Hf₀.₂O₂ on Ge₇Sn", "family": "amorphous insulators on silicon, germanium and other cubic channels", "design": {"channel": "Ge7Sn", "host": "Si", "guest": "Hf", "share": 0.2, "nitrogen": 0}, "what": "one cell of amorphous Si₀.₈Hf₀.₂O₂", "formula": "Hf7O70Si28", "method": "Quenched from the melt with the learned potential PET-MAD, which also gave the vibrations, and relaxed with its cell in r²SCAN (our DFT code). The gap with vibrations is from one snapshot, so its difference from the gap at rest is noisy. A gap is at Γ. It passes over one filled level for every 20 anions, and up to as many empty ones that are spread over fewer than ten atoms. The optical permittivity is from r²SCAN in VASP.", "check_against_measurements": {"summary": "This method failed its check, against internal photoemission from one group on 12 channels and photoemission from seven groups on silicon. Between channels, a change in the insulator's conduction edge over the channel's valence edge was 0.68 eV off (root mean square), where 0.5 was allowed and predicting no change gives 0.70. A change of insulator was 0.69 eV off for electrons, against 0.64, and 0.87 for holes, against 0.92. Without silica, both were about twice as far off as predicting no change. Against internal photoemission, the conduction edges of insulators other than silica lay 0.5 eV too low on silicon, on average, and 0.5 eV too high on germanium. Barriers for holes were 0.7 eV too high on average, and Al₂O₃'s and HfO₂'s on silicon 0.9 to 2.3 eV too high. Nine of the alloy channels weren't compared, SiGe among them. The channel's gap, which the barrier for electrons subtracts, is unchecked, as are the density, the permittivity and the bonds.", "properties": {}}, "caveats": ["By our own rule, a cell is partly crystallised if its cations' strongest Bragg peak is over half a perfect crystal's. Glassy ones have 0.15 to 0.4 of it, and some lie between.", "The hybrid's gaps of these glasses can miss those of real films by about 2 eV either way. Silica's is 9.9 eV against a measured 8.9 (Afanas'ev and Stesmans, 2000)."], "quench_ps": 13.8, "partly_crystallised": false, "density_g_cm3": 3.326, "optical_permittivity_zz": 2.377, "gap_ev": {"r2scan": 5.745, "hse06": 6.846, "dielectric_dependent_pbe0": 9.33, "dielectric_dependent_pbe0_with_vibrations": 8.99}, "cations": {"Hf": {"anions_around": 5.0, "median_bond_angstrom": 1.976}, "Si": {"anions_around": 4.0, "median_bond_angstrom": 1.619}}, "largest_force_left_ev_angstrom": 0.03, "structure_from_learned_potential": {"lattice_angstrom": [[11.67, 0.0, 0.0], [0.0, 11.67, 0.0], [0.0, 0.0, 11.67]], "sites_fractional": [["Hf", 0.8837, 0.8124, 0.1305], ["O", 0.3497, 0.9106, 0.4691], ["O", 0.3861, 0.2507, 0.8525], ["Si", 0.5841, 0.1317, 0.3166], ["O", 0.4771, 0.0333, 0.0309], ["O", 0.2424, 0.253, 0.6697], ["O", 0.0383, 0.4794, 0.2581], ["O", 0.7079, 0.3226, 0.126], ["O", 0.2099, 0.888, 0.0606], ["O", 0.0665, 0.0592, 0.0206], ["O", 0.5997, 0.5168, 0.1562], ["O", 0.4947, 0.1748, 0.2159], ["O", 0.7668, 0.4871, 0.9915], ["O", 0.558, 0.9978, 0.3222], ["Si", 0.2477, 0.8926, 0.1931], ["Hf", 0.4483, 0.8746, 0.3397], ["Si", 0.493, 0.5879, 0.1003], ["O", 0.4631, 0.2879, 0.6396], ["Hf", 0.6464, 0.4047, 0.651], ["Si", 0.9944, 0.0359, 0.4459], ["O", 0.2813, 0.9441, 0.6823], ["Si", 0.9487, 0.0399, 0.6866], ["Si", 0.3917, 0.9447, 0.5968], ["O", 0.3502, 0.5467, 0.5812], ["O", 0.6339, 0.0814, 0.8491], ["O", 0.8559, 0.1005, 0.7709], ["O", 0.168, 0.2668, 0.9383], ["Si", 0.3125, 0.5648, 0.293], ["O", 0.1218, 0.7159, 0.5414], ["O", 0.1305, 0.9021, 0.8534], ["O", 0.498, 0.8591, 0.6281], ["O", 0.9739, 0.8974, 0.4473], ["Si", 0.5846, 0.7756, 0.5543], ["Si", 0.6359, 0.76, 0.9969], ["O", 0.3474, 0.8022, 0.2257], ["Si", 0.6037, 0.028, 0.9749], ["O", 0.561, 0.1963, 0.4398], ["O", 0.3235, 0.1823, 0.0623], ["O", 0.3753, 0.578, 0.1687], ["Si", 0.9174, 0.522, 0.6958], ["Hf", 0.0747, 0.7449, 0.3748], ["O", 0.8281, 0.9521, 0.2046], ["Hf", 0.1847, 0.2196, 0.513], ["Si", 0.1915, 0.9979, 0.7741], ["Si", 0.9502, 0.5552, 0.1867], ["Si", 0.8368, 0.0846, 0.2431], ["O", 0.1093, 0.3345, 0.4202], ["Si", 0.7592, 0.2149, 0.0572], ["O", 0.9472, 0.3469, 0.0073], ["O", 0.2053, 0.6459, 0.3246], ["Si", 0.3534, 0.3076, 0.7305], ["Si", 0.0996, 0.9289, 0.9864], ["Si", 0.3196, 0.565, 0.7154], ["Si", 0.4542, 0.1951, 0.5295], ["O", 0.9399, 0.0962, 0.333], ["O", 0.5543, 0.4425, 0.5118], ["O", 0.721, 0.1437, 0.2923], ["O", 0.9298, 0.905, 0.6839], ["O", 0.6971, 0.2526, 0.7079], ["O", 0.1364, 0.8778, 0.2742], ["O", 0.7589, 0.7342, 0.0554], ["O", 0.5796, 0.4859, 0.7776], ["O", 0.0372, 0.494, 0.6259], ["O", 0.968, 0.6912, 0.2232], ["O", 0.4218, 0.5795, 0.3805], ["O", 0.0848, 0.069, 0.715], ["O", 0.3263, 0.4375, 0.7667], ["O", 0.1189, 0.2784, 0.2007], ["Si", 0.7385, 0.1665, 0.8067], ["O", 0.7175, 0.7956, 0.5846], ["O", 0.6372, 0.895, 0.9702], ["O", 0.7988, 0.4838, 0.6408], ["O", 0.8202, 0.5087, 0.2078], ["O", 0.1265, 0.0728, 0.4579], ["O", 0.3402, 0.2202, 0.4557], ["O", 0.9883, 0.8508, 0.0129], ["O", 0.9254, 0.6861, 0.4412], ["O", 0.6802, 0.1008, 0.0655], ["O", 0.6146, 0.6891, 0.8789], ["O", 0.7733, 0.2387, 0.9221], ["O", 0.5366, 0.7213, 0.0874], ["O", 0.9525, 0.6647, 0.687], ["O", 0.5639, 0.7856, 0.4179], ["Si", 0.2848, 0.1943, 0.9291], ["Si", 0.0895, 0.6264, 0.6381], ["O", 0.4447, 0.0733, 0.5947], ["O", 0.3307, 0.0122, 0.2122], ["O", 0.4762, 0.5372, 0.9722], ["O", 0.8737, 0.1678, 0.1303], ["Si", 0.9035, 0.4699, 0.9637], ["O", 0.9703, 0.5611, 0.0477], ["Si", 0.4694, 0.5519, 0.5075], ["Si", 0.1323, 0.3817, 0.292], ["Si", 0.5221, 0.588, 0.8514], ["Hf", 0.8841, 0.7882, 0.5669], ["O", 0.263, 0.0736, 0.8647], ["O", 0.2605, 0.4352, 0.2907], ["O", 0.5481, 0.644, 0.5778], ["O", 0.9295, 0.0922, 0.5576], ["Hf", 0.0547, 0.2257, 0.0564], ["O", 0.9253, 0.4899, 0.8295], ["O", 0.4124, 0.6416, 0.7838], ["Si", 0.4085, 0.1007, 0.1336], ["Si", 0.7207, 0.4613, 0.1215], ["O", 0.1932, 0.6203, 0.7294]]}, "structure_after_r2scan": {"lattice_angstrom": [[11.238, 0.08, 0.072], [0.08, 11.953, -0.433], [0.072, -0.433, 11.744]], "sites_fractional": [["Hf", 0.9165, 0.8204, 0.135], ["O", 0.3542, 0.9154, 0.4481], ["O", 0.3846, 0.2635, 0.8477], ["Si", 0.5768, 0.1271, 0.3161], ["O", 0.4689, 0.0142, 0.0427], ["O", 0.2282, 0.2698, 0.6706], ["O", 0.0443, 0.483, 0.2594], ["O", 0.7064, 0.3273, 0.1375], ["O", 0.2128, 0.8867, 0.0407], ["O", 0.0674, 0.0565, 0.0084], ["O", 0.5987, 0.5223, 0.1592], ["O", 0.4789, 0.168, 0.2249], ["O", 0.7669, 0.479, 0.9945], ["O", 0.5577, 0.9941, 0.312], ["Si", 0.231, 0.9012, 0.1767], ["Hf", 0.4581, 0.8649, 0.3211], ["Si", 0.4963, 0.5993, 0.1081], ["O", 0.4575, 0.2937, 0.6399], ["Hf", 0.6469, 0.387, 0.6614], ["Si", 0.9911, 0.0343, 0.4513], ["O", 0.2729, 0.9443, 0.6595], ["Si", 0.9423, 0.0378, 0.69], ["Si", 0.3896, 0.9503, 0.579], ["O", 0.3567, 0.5447, 0.5882], ["O", 0.6216, 0.0673, 0.8612], ["O", 0.8449, 0.0931, 0.7793], ["O", 0.1654, 0.2603, 0.9332], ["Si", 0.3209, 0.561, 0.3027], ["O", 0.0984, 0.7197, 0.5511], ["O", 0.1375, 0.9048, 0.8353], ["O", 0.4978, 0.8671, 0.6104], ["O", 0.9845, 0.8974, 0.449], ["Si", 0.5867, 0.7756, 0.5405], ["Si", 0.6531, 0.762, 0.0148], ["O", 0.3323, 0.8171, 0.2149], ["Si", 0.6007, 0.018, 0.986], ["O", 0.5587, 0.1903, 0.4438], ["O", 0.3331, 0.185, 0.051], ["O", 0.3771, 0.5926, 0.1813], ["Si", 0.9223, 0.5118, 0.6998], ["Hf", 0.0743, 0.7487, 0.3704], ["O", 0.8353, 0.9579, 0.1959], ["Hf", 0.172, 0.2338, 0.5129], ["Si", 0.1927, 0.0017, 0.7631], ["Si", 0.9582, 0.5544, 0.1849], ["Si", 0.8393, 0.087, 0.2432], ["O", 0.1066, 0.3407, 0.4129], ["Si", 0.7511, 0.2134, 0.0683], ["O", 0.9442, 0.3359, 0.9979], ["O", 0.2183, 0.6504, 0.3453], ["Si", 0.344, 0.3203, 0.7336], ["Si", 0.101, 0.9275, 0.9681], ["Si", 0.3237, 0.572, 0.7218], ["Si", 0.4468, 0.1953, 0.5316], ["O", 0.9375, 0.0932, 0.3417], ["O", 0.5675, 0.4398, 0.525], ["O", 0.7172, 0.146, 0.2925], ["O", 0.934, 0.9048, 0.6831], ["O", 0.679, 0.2382, 0.7242], ["O", 0.1038, 0.873, 0.2399], ["O", 0.7796, 0.7391, 0.0725], ["O", 0.5871, 0.4877, 0.7835], ["O", 0.0497, 0.4937, 0.6274], ["O", 0.9854, 0.6872, 0.2168], ["O", 0.4352, 0.5606, 0.3862], ["O", 0.0793, 0.0748, 0.721], ["O", 0.322, 0.4505, 0.7731], ["O", 0.1212, 0.2795, 0.1931], ["Si", 0.7215, 0.1564, 0.8187], ["O", 0.7226, 0.7995, 0.5739], ["O", 0.6501, 0.8914, 0.9852], ["O", 0.8075, 0.4549, 0.6451], ["O", 0.8241, 0.5134, 0.209], ["O", 0.1239, 0.0815, 0.4663], ["O", 0.3324, 0.2226, 0.4569], ["O", 0.989, 0.8495, 0.9937], ["O", 0.9219, 0.6919, 0.4237], ["O", 0.6701, 0.1032, 0.0757], ["O", 0.6301, 0.6862, 0.8964], ["O", 0.757, 0.2313, 0.9345], ["O", 0.5481, 0.7287, 0.1064], ["O", 0.9401, 0.6539, 0.6909], ["O", 0.5666, 0.7752, 0.4042], ["Si", 0.2906, 0.1951, 0.9205], ["Si", 0.0871, 0.6286, 0.6427], ["O", 0.4356, 0.0789, 0.5913], ["O", 0.2941, 0.0274, 0.2005], ["O", 0.4739, 0.5527, 0.978], ["O", 0.8737, 0.1692, 0.1356], ["Si", 0.9083, 0.4587, 0.962], ["O", 0.9832, 0.5446, 0.0474], ["Si", 0.4807, 0.5465, 0.5137], ["Si", 0.1354, 0.3828, 0.2879], ["Si", 0.5304, 0.5931, 0.8608], ["Hf", 0.8943, 0.7816, 0.5692], ["O", 0.2779, 0.0756, 0.8479], ["O", 0.2674, 0.4356, 0.2869], ["O", 0.5536, 0.651, 0.5721], ["O", 0.9158, 0.0842, 0.5645], ["Hf", 0.0522, 0.2207, 0.0506], ["O", 0.9344, 0.4831, 0.8309], ["O", 0.4218, 0.6465, 0.7908], ["Si", 0.393, 0.0988, 0.1334], ["Si", 0.7223, 0.461, 0.125], ["O", 0.195, 0.6353, 0.7315]]}, "run_times": ["r²SCAN and HSE06 on the channel's crystal in our DFT code (8 atoms): 55 s on 16 vCPUs (Intel Xeon).", "melt, quench and vibrations of the glass with PET-MAD, 6 runs (105 atoms): 878 to 936 s each on 4 vCPUs (Intel Xeon).", "r²SCAN relaxation of the glass in our DFT code, 6 runs (105 atoms): 92 to 231 s each on 16 vCPUs (AMD EPYC, Intel Xeon).", "levels of the glass in our DFT code, once with HSE06 and twice with dielectric-dependent PBE0, 6 runs (105 atoms): 227 to 608 s each on 16 vCPUs (AMD EPYC, Intel Xeon).", "melt and quench of the insulator on the channel with PET-MAD, 10 runs (254 atoms): 871 to 1,329 s each on 16 vCPUs (AMD EPYC, Intel Xeon).", "r²SCAN relaxation of the stack in our DFT code, 10 runs (254 atoms): 253 to 1,025 s each on 16 vCPUs (AMD EPYC, Intel Xeon)."]}